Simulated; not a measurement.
{"formula": "YCo2GeC", "space_group": "Cmcm", "property": "magnetic moments under pressure", "method": {"name": "r²SCAN, from cells of slightly less and more volume with the shape and atoms relaxed, at 0 K", "program": "dft", "known_error": "In our tests of r²SCAN on three strongly magnetic metals, the net moment's fall with pressure was within 12% of the measured one in two of them, but three times too small in YFe₂, and in 29 crystals whose d ln m/d ln V was 1 or more, another meta-GGA found no magnetic order in half, and typically differed by a factor of two in the rest."}, "caution": "The crystal's structure or ground state is in some doubt; see the notes after the results.", "values": {"log_moment_slope_with_log_volume": 9.68, "hydrostatic_bulk_modulus_GPa": 152}, "structure": {"cell": {"a": 3.754, "b": 10.574, "c": 6.797}, "sites": [["Y", "4c", 0, 0.4492, 0.25], ["Co", "8f", 0, 0.1603, 0.0564], ["Ge", "4c", 0, 0.729, 0.25], ["C", "4a", 0, 0, 0]], "relaxed_in": "r²SCAN", "starting_structure": "a calculated one from the Alexandria database"}, "ground_state": {"method": "r²SCAN", "program": "dft", "energy_above_hull_meV_per_atom": 0, "magnetic_order": "antiferromagnetic"}, "notes_on_the_results": {"notes": ["With 2% less and more volume (steps of 0.02 in ln V), and the shape and atoms relaxed, in the same magnetic order, the pressure changes by +3.19 and −2.89 GPa, which is a bulk modulus of 152 GPa. Each 1% of volume changes a by 0.32%, b by 0.37% and c by 0.31%.", "The integral of the spin density's size, which is 0.26 μB per atom, changes by −20.70% when squeezed and by +18.01% when stretched, so d ln m/d ln V is 9.68.", "The remaining notes are on the crystal's structure and ground state.", "DFT often gives a metal weak moments that the real one lacks, so this one's may not be real."]}, "run_times": {"this_property": ["r²SCAN relaxation in a fixed cell, 7 runs (20 atoms, 336 k-points, spin-polarised): from 55 s (2 steps) to 2.7 min (4 steps) on 16 vCPUs, summing to 10 min."]}}